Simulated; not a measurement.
{"material": "amorphous Si₇₀Al₂₄B₆ oxynitride with 68% N", "nominal_atomic_percent": {"Al": 10.08, "B": 2.52, "N": 39.44, "O": 18.56, "Si": 29.4}, "how_its_cells_were_made": "The learned potential PET-MAD-S 1.6 cooled 6 melts of about 100 atoms (starting temperature 3900 to 4200 K) at 110 to 120 K/ps, with its pressure corrected to DFT's, to 45% of their starting temperature, and then to 300 K in a few ps. VASP, in r²SCAN+rVV10 without spin, then relaxed each glass's atoms and volume at 0 K. Springs kept the hot anions from pairing. So fast a quench leaves more disorder than a real glass has, and the composition may really crystallise or unmix.", "cell": "Number 4 of 6. One cell's values scatter about the glass's.", "atoms_in_the_cell": {"Al": 10, "B": 2, "N": 40, "O": 18, "Si": 30}, "structure": {"method": "A learned potential's quench, last relaxed in r²SCAN+rVV10 by our DFT code.", "cubic_cell_side_angstrom": 10.267, "positions_angstrom": {"Al": [[3.66, 8.75, 4.73], [7.85, 1.78, 0.21], [6.51, 5.44, 2.37], [10.19, 7.55, 8.79], [1.33, 7.24, 2.89], [4.65, 1.89, 7.36], [7.23, 7.08, 8.11], [6.27, 4.7, 9.86], [1.74, 1.81, 8.23], [4.86, 2.81, 4.14]], "B": [[3.88, 0.6, 9.48], [0.37, 5.02, 7.04]], "N": [[7.22, 3.56, 0.69], [6.24, 8.94, 0.32], [3.85, 0.15, 0.63], [0.84, 6.91, 0.07], [0.4, 9.26, 8.26], [6.13, 3.01, 6.86], [6.21, 0.49, 7.2], [4.8, 3.84, 0.25], [7.97, 10.2, 3.47], [8.89, 1.04, 7.03], [5.48, 7.57, 8.43], [6.25, 5.77, 5.61], [1.38, 0.89, 1.91], [4.05, 4.41, 4.81], [1.15, 1.53, 6.4], [3.85, 7.25, 0.58], [3.17, 3.02, 8.24], [3.59, 2.1, 5.63], [0.29, 1.71, 9.4], [2.48, 5.65, 2.13], [0.46, 5.85, 3.64], [2.6, 10.26, 4.09], [1.73, 4.64, 6.51], [8.15, 7.39, 3.85], [2.37, 2.53, 0.54], [2.75, 7.62, 8.31], [8.3, 5.04, 2.58], [9.11, 2.11, 1.73], [7.56, 8.06, 6.6], [2.3, 5.04, 9.47], [5.52, 9.26, 5.05], [9.35, 4.62, 9.93], [7.19, 5.17, 8.21], [8.39, 0.15, 9.71], [3.91, 7.18, 5.72], [4.42, 5.29, 7.64], [2.83, 0.34, 8.55], [0.28, 8.74, 3.13], [5.16, 6.42, 3.14], [0.47, 4.02, 1.48]], "O": [[6.3, 1.33, 1.13], [0.11, 6.22, 7.64], [8.81, 2.43, 4.73], [5.34, 9.75, 2.68], [7.9, 2.62, 8.69], [8.61, 8.45, 1.44], [2.99, 7.9, 3.18], [6.3, 6.24, 0.52], [5.86, 3.78, 2.85], [4.91, 1.37, 9.1], [6.13, 1.6, 4.2], [2.66, 9.5, 6.36], [4.2, 2.14, 2.42], [1.69, 3.43, 3.95], [9.71, 3.99, 7.27], [8.76, 5.67, 5.43], [0.01, 0.83, 4.14], [8.41, 7.73, 9.27]], "Si": [[3.76, 6.71, 2.25], [2.63, 3.65, 5.29], [5.38, 7.54, 10.15], [6.4, 9.3, 6.46], [9.86, 1.55, 5.74], [7.3, 1.76, 7.29], [4.16, 7.02, 7.4], [7.94, 8.94, 0.08], [8.83, 3.97, 1.36], [9.09, 5.87, 3.81], [2.47, 0.77, 5.58], [3.01, 1.33, 1.56], [2.11, 9.22, 7.94], [0.65, 5.17, 0.11], [6.25, 0.03, 3.9], [9.66, 0.42, 8.6], [5.98, 4.69, 6.94], [4.74, 5.97, 4.78], [5.42, 10.16, 1.14], [8.61, 4.14, 8.49], [5.65, 2.93, 1.45], [2.51, 6.84, 9.85], [1.15, 10.18, 3.26], [3.29, 3.55, 9.91], [2.86, 4.61, 7.77], [1.37, 4.64, 2.87], [8.85, 1.45, 3.36], [7.6, 6.85, 5.39], [8.82, 8.72, 3.03], [0.67, 2.09, 0.84]]}}, "density": {"method": "The volume that VASP's r²SCAN+rVV10 gave after the learned potential's quench.", "known_error": "It was 4% from the measured density (root mean square) in 45 oxide glasses and dense films.", "g_per_cm3": 3.04}, "thermal_conductivity": {"method": "Calculated by the harmonic theory of Allen and Feldman, in r²SCAN+rVV10 without spin, by our plane-wave PAW DFT code. That relaxed the cell's atoms again at its volume, to 0.003 eV/Å, and found its force constants by perturbation theory, at 500 eV and Γ. They were interpolated to 4×4×4 wavevectors, with the long-ranged forces of the Born charges. A mode's diffusivity sums its couplings to the others by the heat flux, and we gave that sum's delta function a Gaussian's standard deviation of 1.8 meV, which is four spacings of the lower half of the modes. The modes have Bose–Einstein statistics, and the structure is frozen at every temperature. Anharmonicity, the long free paths of sound waves, any electrons' heat and a film's interfaces are left out.", "known_error": "It usually reads low, and it failed its check on films. For about 55 bulk oxide glasses at room temperature, it gave a median 0.8 of the measured value, and 0.65 to 1.1 for eight in ten. About a quarter of those were measured as diffusivities, which we multiplied by our own heat capacities. For 19 oxide and nitride films the median was 0.8 too, but that range was 0.5 to 1.6, and it predicted the changes between one laboratory's films no better than assuming none. In–Zn and In–Ga–Zn oxides read 0.45 to 0.75, and no oxide of Hf or Zr could be checked. Other temperatures are nearly unchecked, and the cold values can be much lower still, as Si₃N₄'s was at 100 K.", "cautions": ["Some of these results are doubtful; see the notes after them."], "at_300_k_w_per_m_k": 1.36, "along_x_y_and_z_at_300_k_w_per_m_k": [1.5, 1.23, 1.34], "by_temperature_w_per_m_k": {"100 K": 0.501, "150 K": 0.807, "200 K": 1.04, "250 K": 1.22, "300 K": 1.36, "400 K": 1.54, "500 K": 1.64, "600 K": 1.71}, "notes_on_the_results": {"cautions": ["In this cell, halving or doubling the Gaussian changes the value at 100 K by 14%."]}}, "dielectric_response": {"method": "Perturbation theory in r²SCAN+rVV10 by our DFT code, on a shifted 2×2×2 mesh, with the ions' part from the harmonic modes at Γ. One soft mode can dominate that part in a cell.", "known_error": "These weren't themselves checked against measurements. In 356 oxide cells both constants were a median 2% above those of a method in VASP, whose static constant erred by about 25% against measured oxides. That one was 1.6 to 1.8 times too high for five of nine films with much La or Zr, and only 0.4 to 0.6 of the four highest measured constants, those of Nb₂O₅, SrTa₂O₆, LaLuO₃ and a bismuth borate.", "electronic_dielectric_constant": 3.75, "static_dielectric_constant": 8.72, "mean_born_charges_e": {"Al": 2.9, "B": 2.22, "N": -2.38, "O": -2.02, "Si": 3.26}}, "run_times": ["r²SCAN+rVV10 relaxation, perturbation theory with a field and Allen–Feldman sums in our DFT code (100 atoms): 376 s on 16 vCPUs (AMD EPYC)."]}